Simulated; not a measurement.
{"formula": "Na3P4", "space_group": "R-3c", "property": "spin–orbit splittings at the band edges", "method": {"name": "r²SCAN with spin–orbit coupling", "program": "dft", "known_error": "In our tests on 11 semiconductors with no atom heavier than tellurium, r²SCAN's split-off energies were typically 5% under the measured ones (in Carrier and Wei, arXiv:cond-mat/0403409), while its gaps are usually too narrow, and its spin splittings have had only one test against measurement (Sakano et al., arXiv:1205.3005)."}, "notes": ["The bands, and so the gap, were made self-consistent with spin–orbit coupling, with no atom moved.", "The crystal has an inversion, which with time reversal keeps every level twofold, so no band's spins are split.", "Coordinates of k are in the reciprocal axes of the conventional cell.", "The remaining notes are on the crystal's structure and ground state.", "The gap in r²SCAN is typically 20 to 30% too narrow, by our tests."], "structure": {"cell": {"a": 8.431, "c": 31.936}, "sites": [["Na", "36f", -0.0003, 0.3973, 0.3677], ["P", "12c", 0, 0, 0.0863], ["P", "36f", 0.0195, 0.2574, 0.8902]], "relaxed_in": "r²SCAN", "starting_structure": "a calculated one from the Open Quantum Materials Database"}, "values": {"r²SCAN_gap_without_the_coupling_eV": 1.66, "r²SCAN_gap_with_the_coupling_eV": 1.65, "valence_top_at": "near k = (0, 0.38, 0.88)", "conduction_bottom_at": "near k = (0.1, 0, 0.04)", "valence_spin_splitting_meV": 0, "valence_spin_splitting_coefficient_α_eV_Å": 0, "conduction_spin_splitting_meV": 0, "conduction_spin_splitting_coefficient_α_eV_Å": 0}, "ground_state": {"method": "r²SCAN", "program": "dft", "energy_above_hull_meV_per_atom": 44, "magnetic_order": "none"}, "notes_on_the_results": {"notes": ["Without the coupling, neither edge is a threefold level that lies clear of the other bands, so no split-off energy is given."]}, "run_times": {"this_property": ["r²SCAN+SOC single point with band energies (28 atoms, 16 k-points, with a search for the band edges over many further k-points): 30 s on 16 vCPUs (Intel Xeon)."]}}